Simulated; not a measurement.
{"step": "Mo((CH3)3CN)2(NH3)* → Mo((CH3)3CN)2* + NH3*", "face": "β-Mo₂N(001)", "about": "Part of a network of reactions for the thermal atomic layer deposition of Mo2N on itself. The slab was cut from the crystal at rev-vdW-DF2's lattice (a = 4.244, c = 7.987 Å), and is 10.3 Å thick, with its lowest 67% of atoms held and Mo and N outermost. In rev-vdW-DF2 it had the lowest surface energy of 12 endings with the film's own formula, of 8 low-index faces that aren't polar, each in its smallest cell. In rev-vdW-DF2's tests of this slab with Cl, CO and an adatom, a finer k-mesh than the energies' moved an energy of adsorption by up to 0.03 eV (1.3%), a wider cell (where the site was the same) by 0.01 eV (0.4%), and more held layers by 0.01 eV (0.6%), where the percentages are of those energies' mean size. In rev-vdW-DF2 3.5% of the bulk crystal's phonon modes are imaginary, down to 125i cm⁻¹, so it may distort, though this slab didn't. By that functional's static energies this ending would take up more N wherever the film is stable, so a lone fragment here binds to a face that would probably be partly covered. Vibrations are taken on a rigid slab, so by the reduced mass the stretch of a bond to one of its N, other than H's, can be a quarter or more too low. The film is taken to be this form of the crystal, though it may grow in another, or be amorphous.", "method": "Plane-wave PAW DFT in our DFT code. rev-vdW-DF2 made the structures and vibrations, from starts that learned potentials proposed, and r²SCAN+rVV10, optB88-vdW and RPBE are single points on those structures. optB88-vdW is close kin to rev-vdW-DF2, so their agreement shows little, and RPBE has no dispersion, so it binds large fragments too weakly. A star marks what is adsorbed. Each fragment is alone in its cell on a clean face, where a film that grows is crowded and rough. Energies are electronic, with no zero-point energy unless they say so. The slab is Mo108N54, with its lowest 108 atoms held, in a cell of 1.62 nm² by 30 Å, with a dipole correction. Its k-mesh is 2×2 shifted for structures and 2×2 shifted for energies, which are extrapolated from a Gaussian smearing of 0.2 eV. Each energy had a search for lower electronic states. rev-vdW-DF2's also tested for a magnet, and the other methods have spin only where it found one. Wavenumbers are with the slab held still, so by the reduced mass the stretch of a bond to one of its atoms is too low, by up to about half where that atom is much the lighter. Reactants and products are each at their lowest found, and apart, from runs that aren't among those timed here. Atoms count as bonded within 1.22 times the sum of their covalent radii plus 0.1 Å, and hollows of different stacking aren't told apart.", "search": "The learned potential PET-MAD began 18 scans and 40 guesses with the bonds half made, and refined the lowest, which it also tried at 24 other places. Another learned potential climbed from 32 copies of the lowest tops. DFT tried 3 of the lowest paths, and a lower one may exist. Moves between sites and conformers are taken to be faster than the step. One calculator jumped between all these structures, which is the likely cause of any warning on its trajectory's energy.", "known_errors": ["Against 15 barriers of small molecules on Ru, Rh, Ir and NiAl, derived from measurements (three are those of functionals that match molecular beams, one of them RPBE), the mean absolute error was 0.41 eV (46% of the mean size) in rev-vdW-DF2, 0.50 (55%) in r²SCAN+rVV10, 0.35 (39%) in optB88-vdW and 0.16 (18%) in RPBE. On average rev-vdW-DF2 put the 7 from the gas 0.56 eV (77%) too low, the 5 splittings on the surface 0.29 eV (31%) too low and the 3 recombinations 0.28 eV (22%) too high. In rev-vdW-DF2, 29 differences between them of over 0.2 eV (0.87 on average) were 58% off, and 86% had the right sign. So rev-vdW-DF2 missed our pass mark (0.2 eV and 25%, with differences under 50% off and 85% right in sign). RPBE met it. Trends between faces are barely tested. No measured case had a halogen, a precursor or a large ligand, or was on Mo or a silicide.", "In all 26 whole reactions that were checked against tabulated enthalpies (of metal halides, carbonyls and RuO₄), all four methods put the way from the gaseous precursor to the film too far uphill, by a mean 1.6 to 1.9 eV a molecule (47% to 57% of the mean size). Their spread doesn't show this error, and how it's shared among the steps is unknown.", "A random 162 steps were searched again on PET-MAD alone, about three times as hard and from another seed. In rev-vdW-DF2 its top was over 0.1 eV lower (about 14% of a typical barrier) in 24, and that much higher in 11. Only 10 of the lower ones were converged saddles that lead to the products, and those were at most 0.5 eV lower.", "As a test of the program alone, VASP made r²SCAN+rVV10 single points on the same structures for 1099 steps of smaller fragments without spin. Its barriers differed from our DFT code's by a mean 0.004 eV (0.6% of their mean size), and by at most 0.03."], "outcome": "The top is a saddle that was converged on DFT's forces, with a negative curvature along its mode. DFT relaxations from its two sides gave the structures before and after it. Those could stop at 0.05 eV/Å, so either may be a shelf and no true minimum.", "top_above_the_reactants_eV": {"rev-vdW-DF2": 0.28, "r²SCAN+rVV10": 0.26, "optB88-vdW": 0.31, "RPBE": 0.29, "range": "0.05 eV, 18% of their mean size (0.05 eV without RPBE)"}, "reaction_energy_eV": {"rev-vdW-DF2": -0.76, "r²SCAN+rVV10": -0.81, "optB88-vdW": -0.7, "RPBE": -0.64, "range": "0.17 eV, 23% of their mean size (0.11 eV without RPBE)", "signs": "agree"}, "rates": {"about": "By transition-state theory, at kT/h over the highest in free energy of the top and the two sides, with no tunnelling, diffusion or count of equivalent paths. Where two fragments meet, a constant is per site, and is to be multiplied by both coverages. The adsorbate's atoms vibrate harmonically on a rigid slab, with imaginary modes and those under 50 cm⁻¹ raised to that, which understates the entropy of what is loosely bound.", "°C": [200, 300, 400], "forward": {"rev-vdW-DF2_zero_point_change_to_the_top_eV": -0.07, "rev-vdW-DF2_prefactor_over_the_top_at_300_°C_per_s": "3.7e+13", "log10_rate_constant_per_s": {"rev-vdW-DF2": [11.2, 11.7, 12.0], "r²SCAN+rVV10": [11.5, 11.9, 12.2], "optB88-vdW": [10.9, 11.5, 11.8], "RPBE": [11.1, 11.6, 12.0], "range": [0.6, 0.4, 0.4], "range_without_RPBE": [0.6, 0.4, 0.4]}}, "backward": {"rev-vdW-DF2_zero_point_change_to_the_top_eV": -0.08, "rev-vdW-DF2_prefactor_over_the_top_at_300_°C_per_s": "2.2e+13", "log10_rate_constant_per_s": {"rev-vdW-DF2": [3.0, 4.9, 6.2], "r²SCAN+rVV10": [2.7, 4.7, 6.0], "optB88-vdW": [3.4, 5.2, 6.5], "RPBE": [4.2, 5.9, 7.0], "range": [1.5, 1.2, 1.0], "range_without_RPBE": [0.7, 0.5, 0.5]}}}, "in_rev-vdW-DF2": {"apart": {"Mo((CH3)3CN)2(NH3)*": "Mo to 4 Mo; N to 1 Mo (×2)", "Mo((CH3)3CN)2*": "Mo to 4 Mo; N to 1 Mo (×2)", "NH3*": "N to 1 Mo"}, "along_the_path": {"before": {"eV_against_the_top_on_the_structures_mesh": -0.27, "parting_Mo1–N30_Å": 2.35, "bonded": "Mo to 4 Mo; N to 1 Mo (×2)"}, "top": {"eV_against_the_top_on_the_structures_mesh": 0.0, "parting_Mo1–N30_Å": 2.97, "bonded": "Mo to 4 Mo; N to 1 Mo (×2)"}, "after": {"eV_against_the_top_on_the_structures_mesh": -0.51, "parting_Mo1–N30_Å": 3.06, "bonded": "Mo to 4 Mo; N to 1 Mo (×3)"}}, "at_the_top": {"bonds_to_the_slab_Å": {"Mo1–Mo(s)": [2.65, 2.66, 2.76, 2.76], "N15–Mo(s)": [2.05], "N29–Mo(s)": [2.05]}, "own_bonds_Å": {"C2–C6": 1.54, "C6–C7": 1.54, "C6–C11": 1.54, "Mo1–N15": 1.94, "C6–N15": 1.46, "C16–C20": 1.54, "C20–C21": 1.54, "C20–C25": 1.54, "Mo1–N29": 1.93, "C20–N29": 1.46}, "bader_charge_e": -0.8, "bader_charges_e": {"Mo1": 0.93, "C2": 0.01, "C6": 0.4, "C7": 0.0, "C11": 0.01, "N15": -1.15, "C16": 0.0, "C20": 0.4, "C21": 0.01, "C25": 0.02, "N29": -1.14, "N30": -1.05}, "work_function_eV": {"clean": 4.16, "with_it": 3.29}, "d_band_centre_of_the_bonded_atoms_when_clean_eV": -0.31, "largest_move_of_a_slab_atom_Å": 0.12, "wavenumbers_cm-1": "147i 41 44 61 73 75 79 80 93 102 120 143 183 192 199 209 235 238 242 266 276 280 283 290 303 324 334 354 357 387 391 492 503 506 512 583 590 766 771 871 873 884 885 917 918 977 979 993 1006 1008 1024 1053 1153 1164 1181 1183 1190 1191 1287 1290 1311 1315 1344 1348 1402 1402 1415 1417 1422 1424 1426 1433 1439 1442 1449 1455 1576 1590 2759 2769 2831 2846 2926 2929 2956 2958 2961 2963 2992 2995 2998 3000 3007 3011 3015 3018 3276 3393 3443", "structure_Å": "Mo1 0.00 0.00 1.53; C2 -2.00 -0.38 4.22; H3 -1.38 0.52 4.38; H4 -2.65 -0.51 5.10; H5 -1.34 -1.26 4.15; C6 -2.83 -0.23 2.93; C7 -3.68 -1.50 2.74; H8 -4.30 -1.71 3.63; H9 -4.39 -1.33 1.90; H10 -3.04 -2.37 2.54; C11 -3.77 0.99 3.06; H12 -4.38 1.08 2.14; H13 -3.20 1.92 3.18; H14 -4.45 0.88 3.91; N15 -1.91 -0.05 1.82; C16 3.73 -1.39 2.77; H17 4.37 -1.55 3.65; H18 4.41 -1.24 1.91; H19 3.12 -2.30 2.62; C20 2.83 -0.15 2.93; C21 3.71 1.11 3.02; H22 4.35 1.18 2.12; H23 4.37 1.09 3.89; H24 3.08 2.02 3.06; C25 2.01 -0.30 4.23; H26 2.66 -0.38 5.11; H27 1.36 0.58 4.37; H28 1.38 -1.20 4.17; N29 1.91 -0.04 1.81; N30 -0.13 2.68 2.81; H31 0.24 3.50 2.31; H32 -1.13 2.84 2.92; H33 0.30 2.68 3.75; Mo(s) -2.13 -0.01 -0.22; Mo(s) 2.14 0.00 -0.22; Mo(s) 0.01 -2.02 -0.20; Mo(s) 0.00 2.01 -0.22"}}, "notes": ["Whatever has over nine atoms other than H is in a wider cell than the rest. Each energy is taken against its own cell's clean slab."], "doubts": ["Some of these results are doubtful; see the notes after them."], "notes_on_the_results": {"doubts": ["Mo((CH3)3CN)2(NH3)* had the program's warning on its electronic state: density in vacuum.", "Mo((CH3)3CN)2* had the program's warning on its electronic state: density in vacuum.", "NH3* had the program's warning on its electronic state: density in vacuum."]}, "run_times": ["a search for a fragment's poses with the learned potential PET-MAD (195 atoms): 1,600 s on 16 vCPUs (AMD EPYC).", "a search for a step's saddles with the learned potential PET-MAD (195 atoms): 2,174 s on 16 vCPUs (AMD EPYC).", "rev-vdW-DF2 search for a saddle and its ends in our DFT code, with the learned potential PET-MAD choosing the steps, 2 runs (195 atoms): 1,731 to 5,933 s each on 16 vCPUs (AMD EPYC).", "rev-vdW-DF2 relaxation of a slab in our DFT code (162 atoms): 446 s on 16 vCPUs (Intel Xeon).", "rev-vdW-DF2 single point on a slab in our DFT code, with a search for lower electronic states, 3 runs (162 to 195 atoms): 199 to 915 s each on 16 vCPUs (AMD EPYC, Intel Xeon).", "r²SCAN+rVV10 single point on a slab in our DFT code, with a search for lower electronic states, 2 runs (162 to 195 atoms): 519 to 815 s each on 16 vCPUs (Intel Xeon).", "optB88-vdW single point on a slab in our DFT code, with a search for lower electronic states, 2 runs (162 to 195 atoms): 105 to 121 s each on 16 vCPUs (AMD EPYC).", "RPBE single point on a slab in our DFT code, with a search for lower electronic states, 2 runs (162 to 195 atoms): 100 to 101 s each on 16 vCPUs (AMD EPYC, Intel Xeon).", "searches for saddles and their ends with a learned potential, and not DFT (195 atoms): 48 s on one shared H100.", "rev-vdW-DF2 force constants of an adsorbate by finite differences in our DFT code, 6 runs (195 atoms): 1,504 to 5,068 s each on 16 vCPUs (AMD EPYC, Intel Xeon)."]}